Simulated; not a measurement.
{"formula": "Sc5TiCu6", "space_group": "Immm", "property": "vacancy", "of": {"defect": "Ti vacancy", "ends_as": "Cu on Ti's site beside a vacancy of Cu", "charge": 0}, "method": {"name": "r²SCAN supercell, relaxed in a fixed cell", "program": "dft", "known_error": "In 25 pure metals the vacancy's energy was 0.3 eV from the measured one on average and up to 1.1 eV off; no alloy or metallic compound was checked, and of magnetic compounds only two oxides, whose O vacancies were 0.3 and 0.9 eV too high."}, "notes": ["It is in a supercell of 60 atoms that repeats every 10.1 Å.", "In the compound the chemical potential of Ti is at most its element's, and wherever it is lower, the vacancy costs less by as much."], "values": {"formation_energy_with_its_atom_put_in_its_element_eV": 1.33, "the_same_with_no_atom_moved_eV": 2.25, "element_as": "ω-Ti (space group P6/mmm, lower in r²SCAN than its usual form)", "change_of_net_moment_muB": 0.0}, "structure": {"cell": {"a": 4.53, "b": 6.439, "c": 13.563}, "sites": [["Sc", "2a", 0, 0, 0], ["Sc", "4i", 0, 0, 0.3258], ["Sc", "4j", 0.5, 0, 0.1621], ["Ti", "2d", 0.5, 0, 0.5], ["Cu", "4h", 0, 0.2153, 0.5], ["Cu", "8l", 0, 0.2724, 0.1583]], "relaxed_in": "r²SCAN", "starting_structure": "a calculated one from the Alexandria database"}, "ground_state": {"method": "r²SCAN", "program": "dft", "energy_above_hull_meV_per_atom": 25, "magnetic_order": "none"}, "notes_on_the_results": {"notes": ["Relaxing moves the nearest atoms: 8 Cu by between 2.38 Å inwards and 0.37 Å outwards. That counts only the distance from the site, and the whole move is up to 2.81 Å. One Cu atom moves into the empty site and leaves its own, so the defect is an antisite beside a vacancy of Cu. The distances that shorten by 0.4 Å or more, to under 3.6 Å, are 1 Cu–Sc from 5.15 to 2.92 Å, 2 Cu–Sc from 5.26 to 2.98 Å, 1 Cu–Cu from 5.20 to 2.67 Å, 3 Cu–Cu from 4.25 to 2.77 Å, 1 Cu–Cu from 3.38 to 2.93 Å and 2 Cu–Cu from 3.51 to 3.04 Å.", "One Cu lies 6.9 Å away, about as far as the supercell reaches, yet its bond to one Cu, which is 5.2 Å from the defect, goes from 3.12 to 3.32 Å. So the distortion may be that of the defect and its copies together, and a lone one's may differ. A learned potential (PET-OMat) gave DFT its first guess. It also pushed the atoms around this vacancy to look for other minima, and the lowest that it reached in that way led DFT to the form that counts. Such a search can miss a still lower one. Also relaxed: the same site from its first guess, 0.07 eV higher (its largest move is Cu's 0.64 Å and its shortest new contact is Cu–Sc at 2.51 Å)."]}, "run_times": {"this_property": ["The learned potential PET-OMat, relaxations of a supercell with a vacancy (59 atoms, 1 defect position): 45 s on 16 vCPUs (AMD EPYC).", "r²SCAN relaxation in a fixed cell, 8 runs (18 k-points): from 76 s (59 atoms, 4 steps) to 5.8 min (60 atoms, 5 steps) on 16 vCPUs (Intel Xeon), summing to 25 min.", "r²SCAN single point, 12 runs: from 21 s (12 atoms, 720 k-points) to 12 min (59 atoms, 144 k-points) on 16 vCPUs (Intel Xeon), summing to 47 min.", "r²SCAN single point (12 atoms, 90 k-points): 26 s on 4 vCPUs (Intel Xeon).", "Together these used 19 vCPU-hours.", "Its runs, timed or not, include those on the perfect crystal, but not any shared ones behind its element's energy."]}}